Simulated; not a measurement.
{"formula": "TaMnFeGe", "space_group": "F-43m", "property": "phonon spectrum", "method": {"name": "harmonic phonons by finite displacements in r²SCAN", "program": "The DFT code for the forces and phonopy 4.13 for the interpolation, with our own scripts for the force constants and sums", "known_error": "In our tests of r²SCAN on insulators without moments, the highest optical frequency at Γ, without any longitudinal shift, was typically 1.3% from the measured one (91 crystals) and the entropy at 298 K 1.2% (62), with nine in ten within about 6 and 4%, but one soft polar mode was 30% too low."}, "notes": ["The force constants are from frozen waves at 6 distinct wavevectors, on a superlattice that is at least 11 Å across.", "The LO–TO splitting is from Born charges and ε∞ found by perturbation theory with r²SCAN.", "The optical frequencies at Γ are without the shift of the longitudinal modes.", "The sums over the modes are given whether or not the crystal survives to each temperature, and leave out anharmonicity and thermal expansion.", "An instability between the calculated wavevectors could be missed, as could a weak one to a uniform strain.", "The Debye temperature is that of a Debye spectrum with the same mean frequency, and can lie far from the usual one, which rests on the sound waves.", "The dispersion's lines are in the reciprocal axes of the conventional cell, and run from Γ up to the wave that doubles the primitive cell. A point with * is interpolated, which is least sure for the lowest branches, and can make a real mode imaginary. At ζ = 0 the longitudinal modes have their shift for that direction.", "The values leave out spin–orbit coupling.", "The remaining notes are on the crystal's structure and ground state.", "r²SCAN puts the magnetic metals Cr, Fe and Co too low in energy beside many of their compounds, so one that has been made can seem unstable, most of all where that element is among its competing phases.", "In an intermetallic compound, boride, carbide or silicide of a transition metal, the gap in r²SCAN can be too wide as well as too narrow."], "values": {"has_imaginary_modes": false, "highest_frequency_cm-1": 350, "optical_frequencies_at_gamma_cm-1": [193, 193, 193, 235, 235, 235, 314, 314, 314], "highest_longitudinal_frequency_at_gamma_cm-1": 348, "frequencies_at_zone_boundary_cm-1": {"L": [125, 125, 179, 179, 188, 217, 249, 249, 262, 284, 284, 321], "X": [136, 137, 137, 190, 190, 224, 224, 240, 261, 286, 286, 325]}, "dispersion_cm-1": {"(ζ, 0, 0)": {"ζ = 0": [0, 0, 0, 193, 193, 196, 235, 235, 310, 314, 314, 348], "ζ = 1/4*": [48, 48, 84, 191, 194, 194, 234, 234, 304, 308, 308, 350], "ζ = 1/2": [91, 91, 149, 187, 194, 194, 230, 230, 285, 297, 297, 349], "ζ = 3/4*": [124, 124, 146, 191, 191, 226, 226, 230, 257, 289, 289, 338], "ζ = 1": [136, 137, 137, 190, 190, 224, 224, 240, 261, 286, 286, 325]}, "(ζ, ζ, 0)": {"ζ = 0": [0, 0, 0, 193, 193, 196, 235, 235, 310, 314, 314, 348], "ζ = 1/4*": [65, 67, 114, 190, 190, 196, 233, 244, 297, 303, 305, 342], "ζ = 1/2": [116, 119, 156, 182, 212, 213, 231, 258, 267, 278, 293, 318], "ζ = 3/4*": [136, 138, 145, 184, 209, 224, 238, 239, 256, 281, 284, 320], "ζ = 1": [136, 137, 137, 190, 190, 224, 224, 240, 261, 286, 286, 325]}, "(ζ, ζ, ζ)": {"ζ = 0": [0, 0, 0, 193, 193, 196, 235, 235, 310, 314, 314, 348], "ζ = 1/8*": [42, 42, 72, 192, 192, 195, 237, 237, 304, 310, 310, 346], "ζ = 1/4*": [79, 79, 135, 190, 190, 196, 242, 242, 293, 300, 300, 334], "ζ = 3/8*": [110, 110, 175, 184, 184, 208, 246, 246, 275, 289, 289, 324], "ζ = 1/2": [125, 125, 179, 179, 188, 217, 249, 249, 262, 284, 284, 321]}}, "density_of_states": {"bin_width_cm-1": 20, "percent_of_modes": [0, 0, 0, 1, 2, 4, 11, 6, 2, 13, 7, 13, 12, 5, 14, 4, 5, 1]}, "mean_frequency_cm-1": 219, "mean_frequency_by_element_cm-1": {"Ta": 156, "Mn": 271, "Fe": 250, "Ge": 200}, "debye_temperature_of_the_mean_frequency_K": 421, "widest_gap_cm-1": 0, "zero_point_energy_meV_per_atom": 40.8, "vibrational_free_energy_meV_per_atom": {"50 K": 41, "100 K": 39, "200 K": 26, "298 K": 4, "600 K": -106, "1000 K": -312}, "vibrational_entropy_J_per_K_mol_atoms": {"50 K": 1.1, "100 K": 6.2, "200 K": 17.6, "298 K": 26.2, "600 K": 42.7, "1000 K": 55.2}, "isochoric_heat_capacity_J_per_K_mol_atoms": {"50 K": 3.4, "100 K": 11.9, "200 K": 20.1, "298 K": 22.6, "600 K": 24.3, "1000 K": 24.7}, "isochoric_specific_heat_at_298_K_J_per_g_K": 0.248, "mean_on_site_force_constant_N_per_m": {"Ta": 290, "Mn": 247, "Fe": 213, "Ge": 180}, "rms_displacement_along_one_axis_at_298_K_Å": {"Ta": 0.049, "Mn": 0.053, "Fe": 0.055, "Ge": 0.059}, "rms_displacement_along_one_axis_at_0_K_Å": {"Ta": 0.026, "Mn": 0.035, "Fe": 0.036, "Ge": 0.035}}, "structure": {"cell": {"a": 5.872}, "sites": [["Ta", "4a", 0, 0, 0], ["Mn", "4c", 0.25, 0.25, 0.25], ["Fe", "4d", 0.75, 0.75, 0.75], ["Ge", "4b", 0.5, 0.5, 0.5]], "relaxed_in": "r²SCAN", "starting_structure": "a calculated one from the Open Quantum Materials Database"}, "ground_state": {"method": "r²SCAN", "program": "dft", "energy_above_hull_meV_per_atom": 171, "magnetic_order": "none"}, "notes_on_the_results": {"notes": ["The zone's boundary is listed only where a wave doubles the cell. The softest mode there has 86% of its kinetic energy on Ta, and moves the atoms mostly across the wavevector. Ta moves furthest.", "The spectrum has no gap wider than 6 cm⁻¹."]}, "run_times": {"this_property": ["r²SCAN single point, 5 runs (4 atoms, 1,024 k-points): 8 to 31 s each on 4 vCPUs (AMD EPYC), summing to 2.1 min.", "r²SCAN single point, 14 runs: from 11 s (8 atoms, 512 k-points) to 37 s (16 atoms, 256 k-points) on 16 vCPUs (AMD EPYC), summing to 5.7 min.", "r²SCAN DFPT permittivity and Born charges with their ground state (4 atoms, 9×9×9 k-mesh, further k-points of its own for the field's response): 18 s on 4 vCPUs (AMD EPYC).", "phonopy, phonon spectrum and thermal properties from given force constants (4 atoms): 2 s on 4 vCPUs (AMD EPYC).", "phonopy, phonon density of states from given force constants (4 atoms): 2 s on 4 vCPUs (AMD EPYC).", "phonopy, phonon dispersion from given force constants (4 atoms): 2 s on 4 vCPUs (AMD EPYC).", "Together these used 1.7 vCPU-hours."]}}